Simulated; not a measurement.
{"material": "amorphous SiO₂/largely crystalline HfO₂ with an oxide layer of 50% La and 50% W, at 10.9×10¹⁴ cations/cm²", "family": "thinner and thicker dipole layers between amorphous silica and largely crystalline hafnia", "design": {"dopant": "W", "codopant": "La", "share": 50, "cations": 12}, "added_cations_1e14_per_cm2": {"La": 5.44, "W": 5.44}, "method": "Learned potentials made this structure. NEP89 quenched the two films, and PET-MAD relaxed them, and then, with every mass set to 25 u, melted the middle of the stack at 5000 K, held it at 3200 K for 4.5 ps, cooled it to 1400 K in 9 ps and then to 100 K, and relaxed it. r²SCAN at 500 eV (PAW, Γ point, dipole correction) then relaxed it for up to 12 steps, towards 0.12 eV/Å. Atoms tagged 0 stayed where the potentials put them, and those tagged 2 moved as one body. The undoped stacks' and crystalline oxides' values were calculated beforehand in the DFT code, with the same PAW files. A threshold shift is the vacuum step of a blank, which is the same stack with a layer of HfO₂, less this stack's. The blank's layer has as many cations as this one. What HSE06 adds to the blank is taken from a blank with eight. No cell was tested for whether bonds still join the silica to the hafnia.", "check_against_measurements": "At this dose the method failed its check. With La, Al and Y, mean shifts from the blank were 0.37 V off, where predicting no shift gives 0.29, though the three came out in the measured order. From the stack with no layer, which wasn't the check's zero, they were 0.20 V off. The measured values were interpolated or scaled from other doses, and the other elements and quantities are unchecked at this one. Measured with La alone, in other stacks: −55 mV for each 10¹⁴/cm² (Suarez-Segovia et al., IEEE Electron Device Letters), and −0.35 V from a cap of unknown dose (Sato et al., VLSI Symposium 2008). No measured shift was compared for W.", "limits": "There is no silicon channel, gate metal or fixed charge, and the layer was put at the interface by hand. The potentials have no explicit long-range electrostatics. PET-MAD's energies favour large dipoles more than r²SCAN's do, so it probably exaggerates differences between layers. The slab's free faces can set its gap. The melt's height is fixed by an assumed volume for each oxide, which the added thickness mostly repeats.", "note": "This is one small glass. Its step scatters from glass to glass by 0.6 to 1.2 V, depending on the layer, so only the mean of many is a prediction. A state's shares are as the DFT code divides it among the atoms, and another division would give other shares.", "zero_of_the_shifts": "The blank only adds HfO₂ to HfO₂, which should shift nothing, yet its vacuum step lies 0.41 ± 0.05 V from that of the stack with no layer, for an unknown cause. So the zero of these shifts is unsure by about that much, and those from the blank were mostly more negative than the measured ones.", "threshold_shift_of_all_cells_V": {"mean": -0.725, "standard_error": 0.071, "cells": 125, "mean_from_the_stack_with_no_layer": -0.318}, "r2SCAN": {"vacuum_step_hafnia_less_silica_eV": -1.277, "slab_gap_eV": 3.106, "highest_filled_state_shares": {"O": 0.95, "Si": 0.0, "Hf": 0.04, "W": 0.0, "La": 0.0}, "lowest_empty_state_shares": {"O": 0.4, "Si": 0.0, "Hf": 0.02, "W": 0.57, "La": 0.02}, "threshold_shift_V": -0.161, "largest_force_left_eV_per_angstrom": 3.222, "dopants": {"La": {"effective_coordination_number": 6.33, "oxygen_bond_angstrom": 2.485, "share_of_its_oxygens_on_Si": 0.24, "share_of_its_oxygens_on_Hf": 0.38}, "W": {"effective_coordination_number": 4.49, "oxygen_bond_angstrom": 1.834, "share_of_its_oxygens_on_Si": 0.07, "share_of_its_oxygens_on_Hf": 0.41}}, "Si_O_Si_bridges": 44, "oxygens_on_one_Si": 8, "O_O_bonds": 0}, "structure_from_the_learned_potentials": {"cell_angstrom": [10.5, 10.5, 32.0], "elements": "O Si Si O O Si Si O O Si O O O O O O Si Si O O O O O Si O O O O O Si O O Si Si Si O O O O O Si O Si O O Si O Si O O O O O O Si Si Si O Si O Si O O O O O Si Si Si O O O O O Hf O O O O O Hf O Hf O Hf O O O O Hf O O O O O Hf O Hf Hf O Hf O O Hf Hf O O O O Hf O O Hf O O Hf Hf O Hf Hf O Hf Hf O O O Hf O O O O Hf O Hf O O Hf Hf O O O O O O O W O O O O O La La O O W O O O O O O O O O W W O O La W O O La La O O La O O O O W", "tags": "100010010110110111110011000011111010011100101100100110011100101100100111222212212121221211222221122221211212112212211212111111212112211222111111111111111111111111111111111111111111111", "positions_angstrom": [[1.309, 2.811, 10.977], [0.858, 0.258, 6.67], [0.683, 7.931, 6.322], [0.767, 7.976, 7.953], [5.717, 1.008, 11.695], [5.648, 7.048, 6.577], [1.409, 3.101, 6.735], [4.452, 5.471, 12.544], [6.904, 7.275, 5.525], [4.87, 0.887, 10.293], [0.687, 7.86, 12.29], [8.52, 2.298, 8.198], [3.247, 4.359, 9.915], [4.546, 9.766, 10.193], [2.857, 6.079, 8.042], [1.075, 10.383, 12.63], [0.797, 6.278, 11.813], [7.323, 1.22, 11.905], [8.49, 7.866, 11.273], [1.854, 9.078, 10.295], [10.346, 3.455, 6.477], [1.143, 9.414, 5.788], [2.969, 3.467, 13.725], [8.449, 9.277, 10.488], [4.306, 6.373, 5.921], [8.108, 4.556, 6.976], [7.948, 8.412, 7.609], [8.141, 2.042, 5.725], [8.239, 10.329, 11.757], [7.283, 2.424, 9.281], [9.78, 5.68, 11.685], [3.244, 8.718, 12.273], [5.787, 6.412, 12.709], [8.178, 8.204, 5.989], [4.328, 8.389, 11.083], [1.36, 10.481, 8.193], [1.685, 6.778, 5.794], [3.496, 1.721, 10.086], [7.053, 9.413, 9.625], [0.562, 9.484, 18.589], [8.206, 0.493, 6.278], [6.148, 6.028, 7.725], [8.155, 1.334, 14.681], [6.993, 0.261, 7.373], [1.734, 5.505, 12.874], [1.711, 9.106, 11.92], [1.627, 2.932, 8.322], [8.802, 3.104, 6.801], [9.858, 9.445, 9.687], [5.395, 8.51, 7.306], [6.852, 3.969, 9.227], [7.939, 2.133, 10.721], [3.92, 7.11, 10.143], [9.749, 0.4, 6.792], [2.838, 5.842, 6.448], [2.394, 2.942, 9.81], [8.371, 6.258, 11.058], [7.114, 5.758, 11.971], [6.639, 9.308, 8.042], [1.596, 1.596, 6.102], [3.201, 5.031, 13.536], [2.412, 4.269, 6.162], [5.606, 7.846, 11.923], [5.914, 1.522, 9.196], [9.667, 7.594, 5.799], [8.064, 9.692, 5.283], [2.914, 5.928, 9.642], [0.899, 9.18, 9.044], [7.376, 5.182, 8.294], [8.249, 5.997, 9.439], [0.105, 4.335, 16.058], [1.468, 6.23, 10.34], [4.615, 6.458, 24.905], [4.284, 8.208, 26.716], [3.136, 9.958, 26.29], [7.093, 4.708, 26.67], [6.0, 4.762, 23.081], [9.538, 8.211, 26.713], [7.136, 9.962, 24.71], [8.547, 8.171, 22.775], [0.472, 1.208, 25.184], [2.794, 8.268, 19.373], [5.729, 4.707, 25.192], [6.054, 8.169, 22.993], [3.139, 2.958, 26.288], [1.841, 4.714, 26.666], [3.524, 3.001, 20.923], [7.142, 6.452, 24.708], [9.563, 1.016, 19.122], [7.372, 9.93, 22.609], [4.612, 2.958, 24.897], [4.61, 9.961, 24.906], [9.863, 6.462, 24.9], [1.84, 1.208, 26.656], [9.537, 4.714, 26.717], [2.186, 9.97, 22.618], [3.218, 8.192, 22.541], [8.392, 6.458, 26.293], [5.727, 1.21, 25.195], [9.535, 1.204, 26.712], [8.39, 2.959, 26.298], [8.537, 4.679, 22.821], [1.887, 2.962, 24.704], [2.135, 2.967, 22.539], [4.819, 4.637, 21.395], [7.142, 2.959, 24.712], [2.063, 1.348, 19.008], [9.863, 2.962, 24.908], [3.297, 1.234, 22.811], [9.909, 1.225, 21.355], [9.856, 9.958, 24.895], [7.096, 8.208, 26.662], [9.952, 4.605, 21.266], [1.887, 9.955, 24.703], [1.891, 6.458, 24.704], [7.444, 2.926, 22.663], [7.385, 6.428, 22.626], [4.281, 1.213, 26.716], [2.398, 6.253, 18.932], [3.139, 6.457, 26.291], [0.76, 4.736, 22.942], [4.825, 1.278, 21.38], [2.133, 6.434, 22.496], [3.292, 4.708, 22.807], [8.782, 2.897, 21.09], [0.773, 2.918, 21.006], [0.478, 4.712, 25.189], [8.862, 8.149, 19.222], [1.843, 8.21, 26.66], [0.868, 6.658, 17.643], [0.713, 8.178, 22.947], [8.39, 9.958, 26.292], [7.093, 1.212, 26.671], [9.9, 8.134, 21.289], [10.404, 7.017, 14.809], [4.283, 4.704, 26.711], [0.476, 8.212, 25.185], [5.725, 8.21, 25.192], [9.246, 9.686, 16.813], [6.022, 1.203, 23.103], [8.823, 6.38, 21.061], [8.544, 1.159, 22.867], [6.053, 2.963, 21.234], [6.074, 10.159, 21.092], [3.38, 10.261, 20.811], [4.892, 6.718, 15.995], [1.444, 1.608, 16.166], [9.614, 4.587, 19.173], [4.238, 2.67, 17.014], [8.861, 9.941, 21.042], [3.112, 10.063, 17.558], [0.282, 2.868, 18.081], [5.897, 0.452, 16.433], [3.682, 6.507, 17.475], [3.473, 6.104, 20.718], [8.857, 9.86, 18.502], [6.144, 5.943, 16.95], [4.798, 1.484, 19.259], [6.203, 6.21, 20.918], [9.753, 1.2, 14.405], [3.79, 0.479, 14.973], [7.556, 10.288, 14.731], [7.11, 10.167, 18.372], [5.079, 4.307, 19.146], [3.492, 5.878, 14.922], [3.938, 3.0, 18.697], [2.398, 0.133, 15.975], [0.748, 1.178, 22.986], [8.669, 6.324, 16.819], [1.13, 2.309, 13.125], [10.317, 6.072, 16.295], [0.893, 6.473, 20.813], [0.921, 9.952, 20.973], [7.703, 5.883, 18.891], [4.808, 8.239, 20.821], [2.339, 4.134, 18.654], [7.552, 2.002, 16.01], [9.712, 9.302, 14.133], [1.358, 9.4, 15.261], [5.076, 8.461, 16.142], [5.941, 6.63, 14.313], [7.552, 1.987, 13.291], [2.078, 10.025, 19.288]]}, "structure_after_r2SCAN": {"cell_angstrom": [10.5, 10.5, 32.0], "elements": "O Si Si O O Si Si O O Si O O O O O O Si Si O O O O O Si O O O O O Si O O Si Si Si O O O O O Si O Si O O Si O Si O O O O O O Si Si Si O Si O Si O O O O O Si Si Si O O O O O Hf O O O O O Hf O Hf O Hf O O O O Hf O O O O O Hf O Hf Hf O Hf O O Hf Hf O O O O Hf O O Hf O O Hf Hf O Hf Hf O Hf Hf O O O Hf O O O O Hf O Hf O O Hf Hf O O O O O O O W O O O O O La La O O W O O O O O O O O O W W O O La W O O La La O O La O O O O W", "tags": "100010010110110111110011000011111010011100101100100110011100101100100111222212212121221211222221122221211212112212211212111111212112211222111111111111111111111111111111111111111111111", "positions_angstrom": [[1.33, 2.772, 10.945], [0.858, 0.258, 6.67], [0.683, 7.931, 6.322], [0.767, 7.976, 7.953], [5.79, 1.008, 11.742], [5.648, 7.048, 6.577], [1.409, 3.101, 6.735], [4.503, 5.358, 12.253], [6.904, 7.275, 5.525], [4.922, 0.874, 10.346], [0.697, 7.687, 12.164], [8.52, 2.298, 8.198], [3.322, 4.294, 9.865], [4.589, 9.751, 10.262], [2.857, 6.079, 8.042], [1.082, 10.19, 12.574], [0.853, 6.104, 11.731], [7.399, 1.188, 11.957], [8.556, 7.813, 11.255], [1.888, 9.024, 10.248], [10.346, 3.455, 6.477], [1.143, 9.414, 5.788], [3.166, 3.219, 13.356], [8.463, 9.238, 10.468], [4.306, 6.373, 5.921], [8.108, 4.556, 6.976], [7.948, 8.412, 7.609], [8.141, 2.042, 5.725], [8.289, 10.29, 11.732], [7.331, 2.437, 9.337], [9.828, 5.553, 11.548], [3.256, 8.484, 12.196], [5.848, 6.254, 12.477], [8.178, 8.204, 5.989], [4.392, 8.309, 11.035], [1.36, 10.481, 8.193], [1.685, 6.778, 5.794], [3.546, 1.687, 10.08], [7.064, 9.367, 9.625], [0.896, 8.759, 17.466], [8.206, 0.493, 6.278], [6.148, 6.028, 7.725], [8.218, 1.065, 14.823], [6.993, 0.261, 7.373], [1.817, 5.34, 12.772], [1.74, 8.925, 11.862], [1.627, 2.932, 8.322], [8.802, 3.104, 6.801], [9.869, 9.441, 9.685], [5.395, 8.51, 7.306], [6.852, 3.969, 9.227], [7.982, 2.176, 10.798], [4.012, 7.051, 10.061], [9.749, 0.4, 6.792], [2.838, 5.842, 6.448], [2.426, 2.9, 9.797], [8.457, 6.204, 10.948], [7.175, 5.636, 11.752], [6.639, 9.308, 8.042], [1.596, 1.596, 6.102], [3.315, 4.794, 13.256], [2.412, 4.269, 6.162], [5.693, 7.756, 11.836], [5.99, 1.497, 9.266], [9.667, 7.594, 5.799], [8.064, 9.692, 5.283], [2.987, 5.862, 9.611], [0.899, 9.18, 9.044], [7.376, 5.182, 8.294], [8.319, 6.02, 9.333], [0.328, 3.608, 15.03], [1.54, 6.14, 10.282], [4.84, 5.197, 24.089], [4.51, 6.946, 25.9], [3.362, 8.697, 25.474], [7.319, 3.447, 25.853], [6.217, 3.495, 22.264], [9.763, 6.95, 25.897], [7.362, 8.7, 23.894], [8.756, 6.888, 21.972], [0.698, -0.053, 24.367], [2.779, 7.12, 18.65], [5.955, 3.446, 24.375], [6.272, 6.878, 22.148], [3.365, 1.696, 25.471], [2.067, 3.452, 25.85], [3.723, 1.73, 20.154], [7.368, 5.191, 23.892], [9.78, -0.091, 18.425], [7.6, 8.652, 21.8], [4.838, 1.697, 24.08], [4.836, 8.7, 24.089], [10.089, 5.2, 24.084], [2.066, -0.053, 25.84], [9.762, 3.452, 25.9], [2.415, 8.736, 21.78], [3.452, 6.975, 21.693], [8.618, 5.197, 25.477], [5.953, -0.051, 24.378], [9.76, -0.057, 25.895], [8.616, 1.698, 25.482], [8.765, 3.442, 22.032], [2.112, 1.701, 23.887], [2.364, 1.705, 21.771], [4.993, 3.396, 20.594], [7.368, 1.698, 23.895], [2.38, 0.319, 18.235], [10.088, 1.701, 24.091], [3.531, -0.031, 22.034], [10.133, 0.016, 20.581], [10.082, 8.697, 24.079], [7.321, 6.947, 25.845], [10.169, 3.358, 20.485], [2.112, 8.694, 23.886], [2.117, 5.197, 23.887], [7.646, 1.696, 21.851], [7.578, 5.163, 21.769], [4.507, -0.048, 25.899], [2.426, 5.003, 18.269], [3.364, 5.196, 25.475], [0.98, 3.521, 22.146], [5.072, 0.03, 20.584], [2.382, 5.201, 21.737], [3.508, 3.448, 22.048], [8.954, 1.698, 20.264], [0.967, 1.662, 20.306], [0.703, 3.451, 24.372], [9.676, 7.016, 18.453], [2.069, 6.949, 25.844], [1.14, 5.669, 16.833], [0.96, 6.961, 22.121], [8.616, 8.696, 25.476], [7.319, -0.049, 25.854], [10.111, 6.809, 20.503], [10.171, 6.446, 14.361], [4.509, 3.443, 25.894], [0.702, 6.951, 24.369], [5.951, 6.948, 24.375], [9.279, 8.586, 16.14], [6.25, -0.028, 22.29], [9.003, 5.105, 20.192], [8.75, -0.074, 22.05], [6.279, 1.736, 20.392], [6.274, 8.876, 20.33], [3.651, 9.074, 19.978], [5.19, 5.863, 15.792], [1.996, 0.818, 15.321], [10.0, 3.249, 18.368], [4.375, 1.409, 16.294], [9.101, 8.681, 20.257], [3.51, 8.975, 16.866], [0.378, 1.623, 17.047], [6.025, -0.532, 16.38], [4.073, 5.449, 17.251], [3.622, 4.895, 20.008], [9.213, 8.681, 17.907], [6.338, 4.468, 16.177], [5.088, 0.296, 18.453], [6.394, 4.892, 20.059], [9.832, 0.888, 14.795], [4.327, -0.725, 14.444], [7.585, 10.072, 14.654], [7.458, 8.852, 18.013], [5.146, 3.09, 18.449], [3.658, 5.518, 14.692], [4.001, 1.756, 17.962], [2.808, -0.779, 15.303], [0.97, -0.107, 22.203], [8.851, 5.063, 16.442], [1.215, 2.093, 13.093], [10.384, 5.242, 15.614], [1.093, 5.221, 20.043], [1.163, 8.844, 20.076], [7.676, 3.666, 18.016], [5.029, 6.948, 19.898], [2.472, 2.981, 17.837], [7.686, 1.674, 16.223], [9.749, 8.961, 13.911], [1.673, 8.594, 14.605], [5.708, 7.45, 16.529], [6.065, 6.333, 14.063], [7.762, 1.775, 13.415], [2.349, 8.896, 18.451]]}, "run_times": ["melt and quench of 2 cells with the learned potential PET-MAD, 64 runs (183 atoms): 2,870 to 6,989 s each on 4 vCPUs (AMD EPYC, Intel Xeon).", "r²SCAN relaxation, 127 runs (183 atoms): 169 to 1,057 s each on 16 vCPUs (AMD EPYC, Intel Xeon).", "HSE06 single point, 3 runs (183 atoms): 567 to 1,254 s each on 16 vCPUs (AMD EPYC, Intel Xeon)."]}